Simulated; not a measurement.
{"material": "monolayer GeSe on PtTe₂", "family": "contacts to monolayer semiconductors", "design": {"channel": "GeSe", "contact": "PtTe2", "face": null}, "system": "monolayer GeSe on PtTe₂", "channel": "GeSe", "contact": "PtTe₂", "contact_structure": "1T", "contact_face": "(0001)", "method": "One unstrained sheet on a slab of the contact, relaxed in r²SCAN+rVV10 by our DFT code, with 0.1 eV of Gaussian smearing, from a structure that the learned potential PET-MAD had chosen and relaxed. The free sheet's HSE06 band edges, with spin–orbit shifts from r²SCAN in VASP, are placed by the electrostatic potential at the sheet's innermost atoms. The values are the cells' weighted mean.", "check_against_measurements": {"summary": "Against published spectra of 18 monolayers on clean conductors (such as those of Bruix et al.), hole barriers were 0.20 eV off (root mean square, and 0.64 at worst), and the change from one channel to another 0.13 eV off, while three monolayer transistors' electron barriers (Xing et al. and Liu et al.) were 0.16 to 0.63 eV under the calculated ones. The change from one contact to another is much less sure: in those spectra it was 0.23 eV off, no better than predicting no change (0.20), and in devices, mostly of thicker flakes that were calculated as one sheet, it was 0.34 eV off against 0.42, a gain that rests on one laboratory's series, with only 5 of 14 large calculated changes measured at half their size or more. One more measured contact gave no result, as its relaxation didn't settle. A later comparison, with one spectrum each of MoSSe, WSSe, PtTe₂, phosphorene, arsenene and PbI₂ (such as that of Sakano et al.), was worse: their hole barriers were 0.38 eV off (0.73 for phosphorene), and a change of channel 0.41 eV, against 0.73 for predicting none. Beyond those, only the dichalcogenides of Mo and W, PtSe₂, InSe and GaSe were compared. The other properties, the metallic compounds and most of the other contacts weren't.", "properties": {"electron barrier": {"bar": "missed, with an error of 0.23 eV in a change of contact in spectra, against 0.20 for predicting no change, though it met the bar in devices and, over all the spectra, for a change of channel", "least_change_taken_as_resolved": "0.45 eV"}, "hole barrier": {"bar": "missed, with an error of 0.23 eV in a change of contact in spectra, against 0.20 for predicting no change, though it met the bar in devices and, over all the spectra, for a change of channel", "least_change_taken_as_resolved": "0.45 eV"}}, "failed": {"a barrier's change between two contacts, against spectra": "an error in a change of 0.23 eV, against a bar of 0.40 and 0.20 for predicting no change, though it beat that against devices"}}, "limits": "This is an ideal, clean and static contact to an undoped sheet, unlike a metal that is evaporated straight onto one. The free sheet's edges are moved rigidly, which leaves out the contact's screening of the gap and the mixing of their states. Barriers read from transistors can be far lower. Only pure Fe, Co and Ni have spin, and no charge density wave is looked for, though a contact's free top layer can relax into one. The sheet can shift one thin slab's work function by up to about 0.3 eV.", "definitions": "The electron barrier is the sheet's conduction edge less the Fermi level, and the hole barrier the Fermi level less its valence edge. The spacing is between the two facing planes of atoms. The work of separation parts the two without letting either relax.", "free_sheet": {"structure": "puckered", "lattice_A": [3.768, 4.628], "ionisation_energy_eV": 5.114, "electron_affinity_eV": 3.244}, "values": {"electron_barrier_eV": 1.077, "hole_barrier_eV": 0.793, "work_function_of_slab_underside_eV": 4.398, "vacuum_level_change_on_adding_sheet_eV": 0.012, "rigid_work_of_separation_J_per_m2": 0.36, "spacing_between_outer_planes_A": 3.303}, "cells": [{"contact_thickness": "2 layers", "contact_strains": [0.0065, -0.0201], "area_A2": 209.27, "weight": 0.673, "values": {"electron_barrier_eV": 1.071, "hole_barrier_eV": 0.8, "work_function_of_slab_underside_eV": 4.384, "vacuum_level_change_on_adding_sheet_eV": 0.018, "rigid_work_of_separation_J_per_m2": 0.359, "spacing_between_outer_planes_A": 3.313}, "largest_force_eV_per_A": 0.022, "structure_from_learned_potential": {"cell_A": [[7.537, 9.256, 0.0], [-15.073, 9.256, 0.0], [0.0, 0.0, 28.475]], "symbols": ["Ge", "Ge", "Se", "Se", "Ge", "Ge", "Se", "Se", "Ge", "Ge", "Se", "Se", "Ge", "Ge", "Se", "Se", "Ge", "Ge", "Se", "Se", "Ge", "Ge", "Se", "Se", "Ge", "Ge", "Se", "Se", "Ge", "Ge", "Se", "Se", "Ge", "Ge", "Se", "Se", "Ge", "Ge", "Se", "Se", "Ge", "Ge", "Se", "Se", "Ge", "Ge", "Se", "Se", "Te", "Te", "Te", "Te", "Te", "Te", "Te", "Te", "Te", "Te", "Te", "Te", "Te", "Te", "Te", "Pt", "Pt", "Pt", "Pt", "Pt", "Pt", "Pt", "Pt", "Pt", "Pt", "Pt", "Pt", "Pt", "Pt", "Pt", "Te", "Te", "Te", "Te", "Te", "Te", "Te", "Te", "Te", "Te", "Te", "Te", "Te", "Te", "Te", "Te", "Te", "Te", "Te", "Te", "Te", "Te", "Te", "Te", "Te", "Te", "Te", "Te", "Te", "Te", "Pt", "Pt", "Pt", "Pt", "Pt", "Pt", "Pt", "Pt", "Pt", "Pt", "Pt", "Pt", "Pt", "Pt", "Pt", "Te", "Te", "Te", "Te", "Te", "Te", "Te", "Te", "Te", "Te", "Te", "Te", "Te", "Te", "Te"], "positions_A": [[-15.992, 21.378, 18.59], [-14.163, 23.736, 21.247], [-16.027, 21.999, 21.051], [-14.168, 24.311, 18.763], [-12.259, 16.66, 18.649], [-10.369, 19.097, 21.3], [-12.247, 17.367, 21.076], [-10.312, 19.715, 18.838], [-12.21, 21.42, 18.677], [-10.382, 23.739, 21.325], [-12.263, 22.011, 21.134], [-10.364, 24.24, 18.822], [-12.241, 26.006, 18.608], [-10.362, 28.341, 21.242], [-12.252, 26.623, 21.06], [-10.36, 28.917, 18.768], [-8.545, 16.694, 18.689], [-6.604, 19.13, 21.287], [-8.483, 17.389, 21.115], [-6.576, 19.754, 18.82], [-8.459, 21.491, 18.783], [-6.597, 23.712, 21.437], [-8.49, 21.996, 21.273], [-6.595, 24.192, 18.928], [-8.46, 25.944, 18.613], [-6.597, 28.336, 21.265], [-8.48, 26.612, 21.051], [-6.555, 28.924, 18.798], [-4.702, 12.156, 18.616], [-2.849, 14.453, 21.287], [-4.713, 12.716, 21.113], [-2.89, 15.072, 18.818], [-4.796, 16.771, 18.686], [-2.828, 19.141, 21.254], [-4.72, 17.411, 21.125], [-2.837, 19.745, 18.779], [-4.707, 21.507, 18.793], [-2.828, 23.677, 21.475], [-4.718, 21.962, 21.316], [-2.853, 24.192, 18.981], [-0.985, 16.799, 18.635], [0.948, 19.116, 21.233], [-0.95, 17.401, 21.09], [0.928, 19.699, 18.755], [-0.941, 21.469, 18.716], [0.931, 23.675, 21.41], [-0.945, 21.949, 21.24], [0.888, 24.255, 18.936], [0.015, -0.098, 15.406], [2.533, 3.001, 15.451], [-1.494, 3.603, 15.436], [-5.502, 4.213, 15.41], [5.07, 6.113, 15.415], [1.031, 6.732, 15.437], [-2.989, 7.343, 15.44], [-7.004, 7.944, 15.442], [-11.028, 8.543, 15.434], [3.529, 9.785, 15.396], [-0.489, 10.419, 15.395], [-4.495, 11.041, 15.406], [-8.511, 11.656, 15.434], [-1.965, 14.086, 15.4], [-5.977, 14.724, 15.4], [0.357, 2.2, 14.033], [2.874, 5.292, 14.048], [-1.15, 5.906, 14.055], [-5.167, 6.521, 14.04], [5.385, 8.372, 13.992], [1.36, 8.988, 14.003], [-2.66, 9.608, 14.01], [-6.676, 10.227, 14.031], [-10.696, 10.842, 14.046], [-3.661, 2.813, 14.003], [-0.138, 12.687, 13.982], [-4.151, 13.308, 13.99], [-8.174, 13.932, 14.017], [-9.18, 7.136, 14.028], [-5.662, 17.01, 14.007], [-1.81, 1.405, 12.624], [0.691, 4.494, 12.667], [-3.316, 5.111, 12.656], [-7.332, 5.727, 12.64], [3.196, 7.554, 12.632], [-0.825, 8.167, 12.643], [-4.843, 8.798, 12.646], [-8.858, 9.426, 12.658], [-12.868, 10.049, 12.651], [1.706, 11.264, 12.61], [-2.317, 11.879, 12.608], [-6.342, 12.501, 12.63], [-10.365, 13.124, 12.656], [-3.81, 15.596, 12.632], [-7.839, 16.204, 12.625], [0.0, 0.0, 9.789], [2.512, 3.085, 9.789], [-1.507, 3.702, 9.789], [-5.527, 4.319, 9.789], [5.024, 6.17, 9.789], [1.005, 6.788, 9.789], [-3.015, 7.405, 9.789], [-7.034, 8.022, 9.789], [-11.054, 8.639, 9.789], [3.517, 9.873, 9.789], [-0.502, 10.49, 9.789], [-4.522, 11.107, 9.789], [-8.542, 11.724, 9.789], [-2.01, 14.192, 9.789], [-6.029, 14.809, 9.789], [0.335, 2.262, 8.405], [2.847, 5.348, 8.405], [-1.172, 5.965, 8.405], [-5.192, 6.582, 8.405], [5.359, 8.433, 8.405], [1.34, 9.05, 8.405], [-2.68, 9.667, 8.405], [-6.699, 10.284, 8.405], [-10.719, 10.901, 8.405], [-3.685, 2.88, 8.405], [-0.168, 12.752, 8.405], [-4.187, 13.369, 8.405], [-8.206, 13.986, 8.405], [-9.211, 7.199, 8.405], [-5.694, 17.072, 8.405], [-1.842, 1.44, 7.0], [0.67, 4.525, 7.0], [-3.35, 5.142, 7.0], [-7.369, 5.759, 7.0], [3.182, 7.61, 7.0], [-0.837, 8.227, 7.0], [-4.857, 8.844, 7.0], [-8.876, 9.461, 7.0], [-12.896, 10.078, 7.0], [1.675, 11.313, 7.0], [-2.345, 11.93, 7.0], [-6.364, 12.547, 7.0], [-10.384, 13.164, 7.0], [-3.852, 15.632, 7.0], [-7.872, 16.249, 7.0]]}, "structure_after_dft": {"cell_A": [[7.537, 9.256, 0.0], [-15.073, 9.256, 0.0], [0.0, 0.0, 28.475]], "symbols": ["Ge", "Ge", "Se", "Se", "Ge", "Ge", "Se", "Se", "Ge", "Ge", "Se", "Se", "Ge", "Ge", "Se", "Se", "Ge", "Ge", "Se", "Se", "Ge", "Ge", "Se", "Se", "Ge", "Ge", "Se", "Se", "Ge", "Ge", "Se", "Se", "Ge", "Ge", "Se", "Se", "Ge", "Ge", "Se", "Se", "Ge", "Ge", "Se", "Se", "Ge", "Ge", "Se", "Se", "Te", "Te", "Te", "Te", "Te", "Te", "Te", "Te", "Te", "Te", "Te", "Te", "Te", "Te", "Te", "Pt", "Pt", "Pt", "Pt", "Pt", "Pt", "Pt", "Pt", "Pt", "Pt", "Pt", "Pt", "Pt", "Pt", "Pt", "Te", "Te", "Te", "Te", "Te", "Te", "Te", "Te", "Te", "Te", "Te", "Te", "Te", "Te", "Te", "Te", "Te", "Te", "Te", "Te", "Te", "Te", "Te", "Te", "Te", "Te", "Te", "Te", "Te", "Te", "Pt", "Pt", "Pt", "Pt", "Pt", "Pt", "Pt", "Pt", "Pt", "Pt", "Pt", "Pt", "Pt", "Pt", "Pt", "Te", "Te", "Te", "Te", "Te", "Te", "Te", "Te", "Te", "Te", "Te", "Te", "Te", "Te", "Te"], "positions_A": [[-15.969, 21.385, 18.454], [-14.158, 23.784, 21.102], [-16.009, 22.031, 20.921], [-14.155, 24.364, 18.63], [-12.204, 16.698, 18.618], [-10.343, 19.134, 21.253], [-12.224, 17.406, 21.051], [-10.294, 19.718, 18.792], [-12.188, 21.422, 18.566], [-10.379, 23.801, 21.203], [-12.26, 22.076, 21.015], [-10.329, 24.3, 18.706], [-12.218, 26.055, 18.483], [-10.343, 28.382, 21.12], [-12.228, 26.656, 20.952], [-10.334, 28.923, 18.643], [-8.511, 16.728, 18.669], [-6.577, 19.15, 21.255], [-8.462, 17.418, 21.106], [-6.566, 19.757, 18.798], [-8.444, 21.497, 18.726], [-6.577, 23.754, 21.355], [-8.492, 22.063, 21.211], [-6.557, 24.243, 18.851], [-8.41, 25.999, 18.54], [-6.571, 28.384, 21.182], [-8.454, 26.656, 20.989], [-6.529, 28.93, 18.71], [-4.689, 12.164, 18.508], [-2.828, 14.465, 21.177], [-4.682, 12.715, 21.024], [-2.883, 15.114, 18.726], [-4.795, 16.811, 18.626], [-2.803, 19.154, 21.181], [-4.697, 17.43, 21.08], [-2.828, 19.745, 18.717], [-4.698, 21.514, 18.757], [-2.788, 23.682, 21.426], [-4.705, 21.994, 21.288], [-2.816, 24.226, 18.946], [-0.99, 16.849, 18.531], [0.969, 19.137, 21.117], [-0.928, 17.422, 21.002], [0.945, 19.699, 18.644], [-0.931, 21.474, 18.648], [0.97, 23.664, 21.349], [-0.915, 21.946, 21.194], [0.91, 24.288, 18.895], [0.017, -0.098, 15.384], [2.536, 2.996, 15.394], [-1.498, 3.614, 15.382], [-5.507, 4.221, 15.348], [5.065, 6.096, 15.371], [1.03, 6.727, 15.367], [-2.986, 7.34, 15.353], [-6.998, 7.938, 15.361], [-11.02, 8.536, 15.382], [3.521, 9.788, 15.36], [-0.493, 10.416, 15.331], [-4.495, 11.028, 15.328], [-8.508, 11.638, 15.363], [-1.967, 14.08, 15.336], [-5.979, 14.708, 15.352], [0.355, 2.19, 13.99], [2.876, 5.284, 13.986], [-1.145, 5.9, 13.974], [-5.164, 6.515, 13.956], [5.386, 8.368, 13.968], [1.364, 8.987, 13.946], [-2.655, 9.604, 13.932], [-6.675, 10.217, 13.95], [-10.696, 10.83, 13.984], [-3.664, 2.807, 13.956], [-0.14, 12.681, 13.921], [-4.154, 13.301, 13.93], [-8.176, 13.922, 13.966], [-9.181, 7.127, 13.962], [-5.665, 17.001, 13.973], [-1.813, 1.391, 12.617], [0.698, 4.469, 12.632], [-3.315, 5.088, 12.613], [-7.335, 5.713, 12.597], [3.209, 7.553, 12.618], [-0.813, 8.167, 12.597], [-4.838, 8.79, 12.59], [-8.861, 9.41, 12.615], [-12.876, 10.03, 12.634], [1.708, 11.256, 12.581], [-2.317, 11.875, 12.568], [-6.344, 12.495, 12.592], [-10.363, 13.11, 12.625], [-3.821, 15.589, 12.606], [-7.843, 16.201, 12.621], [0.0, 0.0, 9.998], [2.512, 3.085, 9.998], [-1.507, 3.702, 9.998], [-5.527, 4.319, 9.998], [5.024, 6.17, 9.998], [1.005, 6.788, 9.998], [-3.015, 7.405, 9.998], [-7.034, 8.022, 9.998], [-11.054, 8.639, 9.998], [3.517, 9.873, 9.998], [-0.502, 10.49, 9.998], [-4.522, 11.107, 9.998], [-8.542, 11.724, 9.998], [-2.01, 14.192, 9.998], [-6.029, 14.809, 9.998], [0.335, 2.262, 8.645], [2.847, 5.348, 8.645], [-1.172, 5.965, 8.645], [-5.192, 6.582, 8.645], [5.359, 8.433, 8.645], [1.34, 9.05, 8.645], [-2.68, 9.667, 8.645], [-6.699, 10.284, 8.645], [-10.719, 10.901, 8.645], [-3.685, 2.88, 8.645], [-0.168, 12.752, 8.645], [-4.187, 13.369, 8.645], [-8.206, 13.986, 8.645], [-9.211, 7.199, 8.645], [-5.694, 17.072, 8.645], [-1.842, 1.44, 7.243], [0.67, 4.525, 7.243], [-3.35, 5.142, 7.243], [-7.369, 5.759, 7.243], [3.182, 7.61, 7.243], [-0.837, 8.227, 7.243], [-4.857, 8.844, 7.243], [-8.876, 9.461, 7.243], [-12.896, 10.078, 7.243], [1.675, 11.313, 7.243], [-2.345, 11.93, 7.243], [-6.364, 12.547, 7.243], [-10.384, 13.164, 7.243], [-3.852, 15.632, 7.243], [-7.872, 16.249, 7.243]]}}, {"contact_thickness": "2 layers", "contact_strains": [0.0436, -0.0156], "area_A2": 174.39, "weight": 0.327, "values": {"electron_barrier_eV": 1.09, "hole_barrier_eV": 0.781, "work_function_of_slab_underside_eV": 4.427, "vacuum_level_change_on_adding_sheet_eV": -0.001, "rigid_work_of_separation_J_per_m2": 0.361, "spacing_between_outer_planes_A": 3.281}, "largest_force_eV_per_A": 0.005, "structure_from_learned_potential": {"cell_A": [[-7.537, 9.256, 0.0], [-11.305, -9.256, 0.0], [0.0, 0.0, 28.171]], "symbols": ["Ge", "Ge", "Se", "Se", "Ge", "Ge", "Se", "Se", "Ge", "Ge", "Se", "Se", "Ge", "Ge", "Se", "Se", "Ge", "Ge", "Se", "Se", "Ge", "Ge", "Se", "Se", "Ge", "Ge", "Se", "Se", "Ge", "Ge", "Se", "Se", "Ge", "Ge", "Se", "Se", "Ge", "Ge", "Se", "Se", "Te", "Te", "Te", "Te", "Te", "Te", "Te", "Te", "Te", "Te", "Te", "Te", "Pt", "Pt", "Pt", "Pt", "Pt", "Pt", "Pt", "Pt", "Pt", "Pt", "Pt", "Pt", "Te", "Te", "Te", "Te", "Te", "Te", "Te", "Te", "Te", "Te", "Te", "Te", "Te", "Te", "Te", "Te", "Te", "Te", "Te", "Te", "Te", "Te", "Te", "Te", "Pt", "Pt", "Pt", "Pt", "Pt", "Pt", "Pt", "Pt", "Pt", "Pt", "Pt", "Pt", "Te", "Te", "Te", "Te", "Te", "Te", "Te", "Te", "Te", "Te", "Te", "Te"], "positions_A": [[-29.704, -3.7, 18.342], [-27.904, -1.353, 21.04], [-29.783, -3.058, 20.792], [-27.921, -0.688, 18.59], [-26.03, -8.22, 18.458], [-24.145, -6.002, 21.171], [-26.024, -7.744, 20.981], [-24.118, -5.516, 18.67], [-25.967, -3.754, 18.404], [-24.13, -1.387, 21.061], [-26.02, -3.089, 20.849], [-24.17, -0.791, 18.599], [-26.01, 1.001, 18.491], [-24.08, 3.307, 20.969], [-25.977, 1.576, 20.946], [-24.109, 3.836, 18.468], [-22.24, -8.168, 18.554], [-20.34, -5.958, 21.099], [-22.232, -7.704, 21.062], [-20.366, -5.494, 18.588], [-22.252, -3.767, 18.391], [-20.36, -1.386, 20.988], [-22.242, -3.116, 20.833], [-20.384, -0.818, 18.515], [-22.272, 0.903, 18.334], [-20.336, 3.27, 20.963], [-22.223, 1.557, 20.779], [-20.307, 3.86, 18.48], [-18.498, -3.729, 18.318], [-16.598, -1.35, 20.931], [-18.465, -3.098, 20.765], [-16.588, -0.747, 18.463], [-18.508, 0.939, 18.327], [-16.604, 3.232, 21.102], [-18.484, 1.523, 20.818], [-16.548, 3.787, 18.621], [-14.682, -3.676, 18.291], [-12.827, -1.327, 20.956], [-14.698, -3.058, 20.744], [-12.814, -0.666, 18.501], [-5.842, -4.723, 15.183], [-9.946, -5.519, 15.156], [-0.176, -0.106, 15.157], [-4.243, -0.888, 15.143], [-8.332, -1.691, 15.161], [-12.425, -2.464, 15.179], [-2.714, 2.946, 15.147], [-6.767, 2.176, 15.17], [-10.851, 1.402, 15.212], [-14.942, 0.65, 15.197], [-5.201, 6.051, 15.179], [-9.275, 5.304, 15.188], [-6.114, -2.418, 13.8], [-10.203, -3.191, 13.8], [-11.778, -7.04, 13.797], [-4.551, 1.438, 13.786], [-8.627, 0.662, 13.832], [-12.707, -0.103, 13.852], [-14.282, -3.96, 13.811], [-7.053, 4.528, 13.829], [-11.135, 3.757, 13.862], [-15.224, 2.99, 13.841], [-16.787, -0.868, 13.826], [-9.562, 7.613, 13.802], [-7.968, -3.948, 12.476], [-12.061, -4.707, 12.465], [-2.321, 0.684, 12.455], [-6.415, -0.086, 12.464], [-10.488, -0.844, 12.491], [-14.554, -1.611, 12.494], [-4.838, 3.781, 12.474], [-8.916, 3.005, 12.509], [-12.986, 2.236, 12.518], [-17.069, 1.464, 12.484], [-7.327, 6.861, 12.479], [-11.414, 6.071, 12.482], [-5.652, -4.628, 9.706], [-9.735, -5.399, 9.706], [0.0, 0.0, 9.706], [-4.082, -0.771, 9.706], [-8.165, -1.543, 9.706], [-12.247, -2.314, 9.706], [-2.512, 3.085, 9.706], [-6.594, 2.314, 9.706], [-10.677, 1.543, 9.706], [-14.759, 0.771, 9.706], [-5.024, 6.17, 9.706], [-9.107, 5.399, 9.706], [-5.966, -2.314, 8.359], [-10.049, -3.085, 8.359], [-11.619, -6.942, 8.359], [-4.396, 1.543, 8.359], [-8.479, 0.771, 8.359], [-12.561, 0.0, 8.359], [-14.131, -3.857, 8.359], [-6.909, 4.628, 8.359], [-10.991, 3.857, 8.359], [-15.073, 3.085, 8.359], [-16.643, -0.771, 8.359], [-9.421, 7.713, 8.359], [-7.851, -3.857, 7.0], [-11.933, -4.628, 7.0], [-2.198, 0.771, 7.0], [-6.28, 0.0, 7.0], [-10.363, -0.771, 7.0], [-14.445, -1.543, 7.0], [-4.71, 3.857, 7.0], [-8.793, 3.085, 7.0], [-12.875, 2.314, 7.0], [-16.957, 1.543, 7.0], [-7.223, 6.942, 7.0], [-11.305, 6.17, 7.0]]}, "structure_after_dft": {"cell_A": [[-7.537, 9.256, 0.0], [-11.305, -9.256, 0.0], [0.0, 0.0, 28.171]], "symbols": ["Ge", "Ge", "Se", "Se", "Ge", "Ge", "Se", "Se", "Ge", "Ge", "Se", "Se", "Ge", "Ge", "Se", "Se", "Ge", "Ge", "Se", "Se", "Ge", "Ge", "Se", "Se", "Ge", "Ge", "Se", "Se", "Ge", "Ge", "Se", "Se", "Ge", "Ge", "Se", "Se", "Ge", "Ge", "Se", "Se", "Te", "Te", "Te", "Te", "Te", "Te", "Te", "Te", "Te", "Te", "Te", "Te", "Pt", "Pt", "Pt", "Pt", "Pt", "Pt", "Pt", "Pt", "Pt", "Pt", "Pt", "Pt", "Te", "Te", "Te", "Te", "Te", "Te", "Te", "Te", "Te", "Te", "Te", "Te", "Te", "Te", "Te", "Te", "Te", "Te", "Te", "Te", "Te", "Te", "Te", "Te", "Pt", "Pt", "Pt", "Pt", "Pt", "Pt", "Pt", "Pt", "Pt", "Pt", "Pt", "Pt", "Te", "Te", "Te", "Te", "Te", "Te", "Te", "Te", "Te", "Te", "Te", "Te"], "positions_A": [[-29.694, -3.677, 18.287], [-27.897, -1.351, 20.982], [-29.785, -3.047, 20.746], [-27.913, -0.714, 18.537], [-26.022, -8.232, 18.374], [-24.155, -6.011, 21.082], [-26.027, -7.761, 20.92], [-24.136, -5.514, 18.583], [-25.99, -3.755, 18.339], [-24.124, -1.391, 20.977], [-26.022, -3.09, 20.795], [-24.169, -0.81, 18.518], [-26.008, 0.975, 18.381], [-24.072, 3.33, 20.834], [-25.969, 1.614, 20.83], [-24.1, 3.871, 18.343], [-22.227, -8.19, 18.479], [-20.338, -5.934, 20.96], [-22.221, -7.685, 20.989], [-20.37, -5.472, 18.445], [-22.285, -3.768, 18.276], [-20.366, -1.383, 20.874], [-22.247, -3.118, 20.733], [-20.386, -0.831, 18.403], [-22.278, 0.885, 18.206], [-20.339, 3.263, 20.872], [-22.228, 1.57, 20.654], [-20.303, 3.887, 18.408], [-18.504, -3.703, 18.191], [-16.604, -1.336, 20.815], [-18.47, -3.089, 20.657], [-16.589, -0.764, 18.35], [-18.509, 0.929, 18.222], [-16.616, 3.204, 21.039], [-18.497, 1.504, 20.734], [-16.562, 3.793, 18.571], [-14.665, -3.639, 18.203], [-12.826, -1.312, 20.872], [-14.701, -3.04, 20.67], [-12.807, -0.687, 18.422], [-5.828, -4.733, 15.102], [-9.932, -5.529, 15.085], [-0.166, -0.119, 15.073], [-4.23, -0.892, 15.077], [-8.318, -1.688, 15.099], [-12.417, -2.468, 15.106], [-2.7, 2.939, 15.078], [-6.757, 2.181, 15.101], [-10.843, 1.405, 15.127], [-14.934, 0.641, 15.106], [-5.194, 6.042, 15.098], [-9.266, 5.297, 15.097], [-6.113, -2.425, 13.728], [-10.199, -3.202, 13.735], [-11.774, -7.051, 13.72], [-4.545, 1.428, 13.719], [-8.622, 0.652, 13.757], [-12.706, -0.118, 13.764], [-14.279, -3.974, 13.735], [-7.05, 4.518, 13.74], [-11.133, 3.749, 13.766], [-15.222, 2.979, 13.755], [-16.788, -0.882, 13.736], [-9.564, 7.605, 13.716], [-7.977, -3.957, 12.424], [-12.066, -4.724, 12.411], [-2.329, 0.672, 12.393], [-6.416, -0.098, 12.412], [-10.49, -0.865, 12.436], [-14.565, -1.638, 12.427], [-4.841, 3.76, 12.413], [-8.918, 2.984, 12.44], [-12.995, 2.216, 12.445], [-17.079, 1.447, 12.414], [-7.34, 6.844, 12.407], [-11.426, 6.064, 12.418], [-5.652, -4.628, 9.869], [-9.735, -5.399, 9.869], [0.0, 0.0, 9.869], [-4.082, -0.771, 9.869], [-8.165, -1.543, 9.869], [-12.247, -2.314, 9.869], [-2.512, 3.085, 9.869], [-6.594, 2.314, 9.869], [-10.677, 1.543, 9.869], [-14.759, 0.771, 9.869], [-5.024, 6.17, 9.869], [-9.107, 5.399, 9.869], [-5.966, -2.314, 8.548], [-10.049, -3.085, 8.548], [-11.619, -6.942, 8.548], [-4.396, 1.543, 8.548], [-8.479, 0.771, 8.548], [-12.561, 0.0, 8.548], [-14.131, -3.857, 8.548], [-6.909, 4.628, 8.548], [-10.991, 3.857, 8.548], [-15.073, 3.085, 8.548], [-16.643, -0.771, 8.548], [-9.421, 7.713, 8.548], [-7.851, -3.857, 7.19], [-11.933, -4.628, 7.19], [-2.198, 0.771, 7.19], [-6.28, 0.0, 7.19], [-10.363, -0.771, 7.19], [-14.445, -1.543, 7.19], [-4.71, 3.857, 7.19], [-8.793, 3.085, 7.19], [-12.875, 2.314, 7.19], [-16.957, 1.543, 7.19], [-7.223, 6.942, 7.19], [-11.305, 6.17, 7.19]]}}], "run_times": ["starting structure from the learned potential PET-MAD, 2 runs (112 to 138 atoms): 39 to 105 s each on 16 vCPUs (AMD EPYC).", "r²SCAN+rVV10 relaxation in our DFT code, 2 runs (112 to 138 atoms): 1,202 to 2,047 s each on 60 vCPUs (AMD EPYC, Intel Xeon).", "r²SCAN+rVV10 single point in our DFT code, 2 runs (112 to 138 atoms): 186 to 258 s each on 60 vCPUs (AMD EPYC, Intel Xeon).", "r²SCAN+rVV10 single points on the whole and its two parts in our DFT code, 2 runs (112 to 138 atoms): 333 to 466 s each on 60 vCPUs (Intel Xeon)."]}